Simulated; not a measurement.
{"formula": "Ir3Ga", "space_group": "I4/mmm", "property": "relaxed structure and formation energy", "method": {"name": "r²SCAN", "program": "dft", "known_error": "On alloys and other crystals with few anions or none in our tests, it missed measured formation enthalpies by 0.05 eV per atom and volumes by 1.5% on average. Its competing phases and elements may have used any of our builds. Put on one zero, their energies agreed within 0.13 meV per atom in nine of ten, but about one magnetic run in fifty ended in another state."}, "notes": ["A learned potential took the relaxation's first steps, and DFT finished it. No distortion of lower symmetry was looked for, except any that an order of spins or orbitals brings, so the crystal may be unstable against one.", "The values with spin–orbit coupling rest on a further run, with no atom moved. All the others leave it out.", "The hull is built from a list of measured and predicted phases of these elements, in the same method. Most of those were relaxed by a learned potential and then loosely by DFT, which in a few left the potential's cell as it was.", "In our tests the cohesive energies of 22 transition metals missed by 0.4 eV per atom on average, and a compound carries its elements' errors in proportion.", "The states at the Fermi level are averaged over about 0.1 eV.", "A label such as Ir1 counts that element's sites, in the structure's order.", "The formation energy is relative to fcc Ir and α-Ga.", "Our list of phases has no other structure of this formula, so none was compared."], "structure": {"cell": {"a": 3.888, "c": 7.491}, "sites": [["Ir", "2a", 0, 0, 0], ["Ir", "4d", 0, 0.5, 0.25], ["Ga", "2b", 0, 0, 0.5]], "relaxed_in": "r²SCAN", "before_relaxation": {"source": "a calculated one from the Alexandria database", "space_group": "I4/mmm", "cell": {"a": 3.919, "c": 7.575}, "sites": [["Ir", "2a", 0, 0, 0], ["Ir", "4d", 0, 0.5, 0.25], ["Ga", "2b", 0, 0, 0.5]]}}, "values": {"formation_energy_eV_per_atom": -0.154, "energy_above_hull_meV_per_atom": 67, "cohesive_energy_eV_per_atom": 6.21, "band_gap_eV": 0.0, "states_at_fermi_level_per_eV_per_atom": 0.45, "unenhanced_sommerfeld_coefficient_mJ_per_K2_per_mol_of_atoms": 1.05, "density_g_per_cm3": 18.96, "volume_Å3_per_atom": 14.15, "magnetic_order": "none", "formation_energy_with_spin_orbit_eV_per_atom": -0.145, "band_gap_with_spin_orbit_eV": 0.0, "states_at_fermi_level_with_spin_orbit_per_eV_per_atom": 0.54, "dimensions_of_bonding": 3, "is_polar": false, "nearest_neighbours_Å": {"Ir–Ga": 2.7, "Ir–Ir": 2.7}, "neighbours": {"Ir1": "8 Ir at 2.70 Å and 4 Ga at 2.75 Å [cuboctahedron]", "Ir2": "8 Ir (4 at 2.70 and 4 at 2.75 Å) and 4 Ga at 2.70 Å [cuboctahedron]", "Ga": "12 Ir (8 at 2.70 and 4 at 2.75 Å) [cuboctahedron]"}, "shortest_distances_of_other_pairs_Å": {"Ga–Ga": 3.89}, "lowest_mixture_of_other_formulas": [{"formula": "IrGa", "space_group": "C2/m", "share_of_atoms": 0.5, "formation_energy_eV_per_atom": -0.441, "structure_is_by_analogy": true}, {"formula": "Ir", "share_of_atoms": 0.5}], "energy_above_that_mixture_meV_per_atom": 67}, "notes_on_the_results": {"notes": ["The IrGa in the mixture lies 11 meV per atom below a measured form, which is in space group Pm-3m (COD 1523837).", "The relaxed crystal is itself among the listed phases, one built by analogy with a form of Rh₃Ga.", "No lower state came from starting with parallel spins."]}, "run_times": {"relaxation_and_ground_state": ["The learned potential PET-MAD, first guess at the structure, which DFT may not use (4 atoms): 11 s on 4 vCPUs (Intel Xeon).", "r²SCAN single point, 4 runs (4 atoms): from 5 s (147 k-points, spin-polarised) to 9 s (600 k-points, spin-polarised, light settings) on 4 vCPUs (AMD EPYC), summing to 27 s.", "r²SCAN relaxation (4 atoms, 800 k-points, 5 steps): 10 s on 4 vCPUs (AMD EPYC).", "r²SCAN relaxation (4 atoms, 3,888 k-points, 4 steps): 9 s on 16 vCPUs (AMD EPYC).", "r²SCAN single point with band energies (4 atoms, 800 k-points, bands at 301 k-points): 12 s on 4 vCPUs (AMD EPYC).", "r²SCAN single point with density of states (4 atoms, 15×15×15 k-mesh): 22 s on 4 vCPUs (Intel Xeon).", "r²SCAN+SOC single point with density of states (4 atoms, 15×15×15 k-mesh): 12 s on 16 vCPUs (AMD EPYC).", "Together these used 11 vCPU-minutes."]}}